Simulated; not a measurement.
{"formula": "LiSrLaO3", "space_group": "Pnma", "property": "band gap", "method": {"name": "HSE06, without phonons or spin–orbit coupling, but for the values that name the coupling", "program": "dft", "known_error": "In our tests on crystals other than halides to which it gave 4 to 6 eV, HSE06 missed 14 measured band gaps by 0.4 eV on average, nearly always too narrow, and 28 edges of absorption by as much, either way."}, "values": {"band_gap_eV": 4.83, "gap_type": "direct", "valence_top_at": "Γ", "conduction_bottom_at": "Γ", "least_direct_gap_eV": 4.83, "band_gap_with_spin_orbit_eV": 4.82}, "structure": {"cell": {"a": 6.897, "b": 3.582, "c": 13.442}, "sites": [["Li", "4c", 0.1272, 0.25, 0.1358], ["Sr", "4c", 0.0857, 0.25, 0.7183], ["La", "4c", 0.2467, 0.25, 0.4575], ["O", "4c", 0.0051, 0.25, 0.9025], ["O", "4c", 0.1834, 0.25, 0.2783], ["O", "4c", 0.3677, 0.25, 0.0631]], "relaxed_in": "r²SCAN", "starting_structure": "a calculated one from the Open Quantum Materials Database"}, "ground_state": {"method": "r²SCAN", "program": "dft", "energy_above_hull_meV_per_atom": 0, "band_gap_eV": 3.86, "magnetic_order": "none"}, "notes_on_the_results": {"notes": ["The gap with spin–orbit coupling is HSE06's, less the 0.01 eV that the coupling takes from the gap in r²SCAN on this structure."]}, "run_times": {"this_property": ["HSE06 single point with band energies (24 atoms, 24 k-points, bands at 4 k-points): 39 s on 16 vCPUs (Intel Xeon).", "r²SCAN+SOC single point with band energies (24 atoms, 30 k-points, with a search for the band edges over many further k-points): 51 s on 16 vCPUs (Intel Xeon).", "Together these used 24 vCPU-minutes.", "Of these, the runs added for a study of the band edges with spin–orbit coupling (methods run: r²SCAN+SOC) used 14 vCPU-minutes.", "A calculation may also rest on runs that weren't added for it."]}}